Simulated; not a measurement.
{"formula": "CoNiPt", "space_group": "Imm2", "property": "magnetic ground state among collinear orders", "method": {"name": "r²SCAN", "program": "dft", "known_error": "On metals of V to Ni other than oxides and halides in our tests, it told rightly whether a magnet has a net moment or is an antiferromagnet in 82 of 96, made strong magnets' net moments 14% too large on average, and gave moments to 13 of 22 that have no magnetic order. Its competing phases and elements may have used any of our builds. Put on one zero, their energies agreed within 0.13 meV per atom in nine of ten, but about one magnetic run in fifty ended in another state."}, "notes": ["The moments are spins alone, and a site's is that within a sphere whose radius is about 0.4 of its atom's shortest bond.", "The values with spin–orbit coupling rest on a further run, with no atom moved and the spins started along c. All the others leave it out.", "Moments that are too large can reverse the polarisation's sign, as they do in iron.", "r²SCAN puts the magnetic metals Cr, Fe and Co too low in energy beside many of their compounds, so one that has been made can seem unstable, most of all where that element is among its competing phases.", "In our tests r²SCAN made most magnetic metals' net moments too large, a few by over half. A weak moment can be several times too large, and even a large one may not be real."], "caution": "Some of these results are doubtful; see the notes after them.", "structure": {"cell": {"a": 2.632, "b": 3.611, "c": 7.828}, "sites": [["Co", "2a", 0, 0, 0], ["Ni", "2a", 0, 0, 0.344], ["Pt", "2a", 0, 0, 0.6718]], "relaxed_in": "r²SCAN", "starting_structure": "a calculated one from the Alexandria database"}, "values": {"magnetic_order": "ferromagnetic", "kind_of_order_is_decided_in_this_method": true, "net_moment_μB_per_formula_unit": 3.1, "magnetisation_T": 0.97, "site_moments_μB": {"Co": 2.12, "Ni": 0.82, "Pt": 0.38}, "spin_polarisation_at_fermi_level_percent": -59, "with_spin_orbit": {"sizes_of_spin_moments_μB": {"Co": 2.11, "Ni": 0.8, "Pt": 0.37}, "net_spin_moment_μB_per_formula_unit": 3.06}, "without_it_on_the_same_k_points": {"sizes_of_spin_moments_μB": {"Co": 2.12, "Ni": 0.81, "Pt": 0.38}, "net_spin_moment_μB_per_formula_unit": 3.09}, "list_of_orders": [{"order": "parallel spins", "energy_meV_per_magnetic_atom": 0}, {"order": "spins opposed in none of the Co–Ni pairs at 2.55 Å, none of the Co–Co pairs at 2.63 Å and all of the Co–Ni pairs at 2.69 Å (0.6 μB on Ni)", "energy_meV_per_magnetic_atom": 100}, {"order": "spins opposed in half of the Co–Ni pairs at 2.55 Å, none of the Co–Co pairs at 2.63 Å and all of the Co–Ni pairs at 2.69 Å (0.4 μB on Ni)", "energy_meV_per_magnetic_atom": 134}]}, "ground_state": {"method": "r²SCAN", "program": "dft", "energy_above_hull_meV_per_atom": 25}, "notes_on_the_results": {"notes": ["By their coarse meshes of k-points, the list's energies can be several meV off.", "The polarisation is averaged over about 0.1 eV, and is negative since it favours the minority spin.", "This is the lowest state found from 13 collinear starts. The list's distances and energies, per Co or Ni atom, are from rougher runs with fewer k-points, on the structure relaxed from parallel spins. With the two compared states relaxed and with the full k-points, the best other state lies 97 meV per Co or Ni atom higher. The list leaves out further states, from +141 up."]}}